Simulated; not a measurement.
{"series": "Ru adatoms on Co(0001), with a pseudomorphic cap beneath them", "what_changes": "the cap", "about": "These values are gathered from the members' own records, and the series may have further members that aren't given here. A pair of members is compared in the methods that have both. The methods disagree on it if two put it in opposite orders, each by more than any stated margin, and it's otherwise too close to tell if one is within that margin. Signs are counted likewise. A percentage is null where the mean size is within the margin. Agreement between methods doesn't show that they're right.", "quantities": [{"quantity": "barrier for hopping, in the easiest direction, in eV", "methods_and_checks": [{"for": ["none"], "about": "Plane-wave PAW in the DFT code. Sites and paths were searched on a learned potential that was corrected to each member's first method, and were converged in every semilocal one, while any hybrid's values are single points. A barrier for hopping is the highest saddle on the lowest route that was found from the adatom's lowest site to a copy of it, less that site's energy. On flat faces, mostly of metals, r²SCAN+rVV10's barriers have a median error of 26% against 87 measurements, which misses our mark of 20%."}, {"for": ["1 Ni layer", "2 Ni layers", "1 Cu layer", "2 Cu layers"], "about": "Plane-wave PAW in the DFT code. Sites and paths were searched on a learned potential that was corrected to each member's first method, and were converged in every semilocal one, while any hybrid's values are single points. A barrier for hopping is the highest saddle on the lowest route that was found from the adatom's lowest site to a copy of it, less that site's energy. On flat faces, mostly of metals, r²SCAN+rVV10's barriers have a median error of 26% against 87 measurements, which misses our mark of 20%. No strained, capped, alloyed or partly covered metal was among them."}], "members": [{"member": "none", "RPBE": 0.117, "r²SCAN+rVV10": 0.066}, {"member": "1 Ni layer", "RPBE": 0.115, "r²SCAN+rVV10": 0.122}, {"member": "2 Ni layers", "RPBE": 0.083, "r²SCAN+rVV10": 0.082}, {"member": "1 Cu layer", "RPBE": 0.02, "r²SCAN+rVV10": 0.028}, {"member": "2 Cu layers", "RPBE": 0.051, "r²SCAN+rVV10": 0.03}], "agreement": {"margin": 0.02, "r²SCAN+rVV10 against RPBE": {"on_each_member's_sign": {"agree": 4, "disagree": 0, "too_close_to_tell": 1}, "on_each_pair's_order": {"agree": 7, "disagree": 0, "too_close_to_tell": 3}, "mean_difference": -0.0116, "mean_absolute_difference_as_percent_of_the_mean_size": 22.8, "mean_absolute_difference_in_changes_between_members_as_percent_of_their_mean_size": 56.6}}}, {"quantity": "adsorption energy, in eV", "methods_and_checks": ["Plane-wave PAW in the DFT code. Sites and paths were searched on a learned potential that was corrected to each member's first method, and were converged in every semilocal one, while any hybrid's values are single points. An adsorption energy is from the clean slab and the free atom, and is negative where the atom binds. Against 26 measured adsorption energies of metal atoms, nearly all on metals, r²SCAN+rVV10's median error is 26% (0.53 eV; always guessing the measured median gives 15%), and it binds too strongly in 21. That misses our mark of 10%."], "members": [{"member": "none", "RPBE": -4.182, "r²SCAN+rVV10": -4.922}, {"member": "1 Ni layer", "RPBE": -3.78, "r²SCAN+rVV10": -4.395}, {"member": "2 Ni layers", "RPBE": -4.084, "r²SCAN+rVV10": -4.708}, {"member": "1 Cu layer", "RPBE": -2.862, "r²SCAN+rVV10": -3.655}, {"member": "2 Cu layers", "RPBE": -2.865, "r²SCAN+rVV10": -3.519}], "agreement": {"margin": 0.02, "r²SCAN+rVV10 against RPBE": {"on_each_member's_sign": {"agree": 5, "disagree": 0}, "on_each_pair's_order": {"agree": 9, "disagree": 0, "too_close_to_tell": 1}, "mean_difference": -0.685, "mean_absolute_difference_as_percent_of_the_mean_size": 19.3, "mean_absolute_difference_in_changes_between_members_as_percent_of_their_mean_size": 12.2}}}]}